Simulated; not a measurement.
{"formula": "V4Cr2Ge3C3", "space_group": "C2/c", "property": "magnetic ground state among collinear orders", "method": {"name": "r²SCAN", "program": "dft", "known_error": "On metals of V to Ni other than oxides and halides in our tests, it told rightly whether a magnet has a net moment or is an antiferromagnet in 82 of 96, made strong magnets' net moments 14% too large on average, and gave moments to 13 of 22 that have no magnetic order. Its competing phases and elements may have used any of our builds. Put on one zero, their energies agreed within 0.13 meV per atom in nine of ten, but about one magnetic run in fifty ended in another state."}, "notes": ["The moments are spins alone, and a site's is that within a sphere whose radius is about 0.4 of its atom's shortest bond.", "A label such as V2 counts that element's sites, in the structure's order.", "r²SCAN puts the magnetic metals Cr, Fe and Co too low in energy beside many of their compounds, so one that has been made can seem unstable, most of all where that element is among its competing phases.", "Plain r²SCAN's moments in the antiferromagnetic metals that we tested were about right where the measured ones are large, but 1 to 2 μB too high where those are about 2 μB or less. Plain r²SCAN also gives moments, small or large, to many metals that have no magnetic order."], "caution": "Some of these results are doubtful; see the notes after them.", "values": {"magnetic_order": "antiferromagnetic", "kind_of_order_is_decided_in_this_method": true, "net_moment_μB_per_formula_unit": 0.0, "site_moments_μB": {"V2": [0.07, -0.07], "Cr": [1.73, -1.73], "Ge2": [0.04, -0.04], "C1": [0.05, -0.05]}, "list_of_orders": [{"order": "the ground state's order (spins opposed in all of the Cr–Cr pairs at 2.73 Å, none at 3.88 Å and none at 4.10 Å)", "energy_meV_per_magnetic_atom": -9.7}, {"order": "spins opposed in all of the Cr–Cr pairs at 2.73 Å, none at 3.88 Å and all at 4.10 Å", "energy_meV_per_magnetic_atom": -2.4}, {"order": "parallel spins", "energy_meV_per_magnetic_atom": 0}, {"order": "spins opposed in none of the Cr–Cr pairs at 2.73 Å, none at 3.88 Å and half at 4.10 Å", "energy_meV_per_magnetic_atom": 15.9}]}, "structure": {"cell": {"a": 8.958, "b": 5.175, "c": 12.45, "beta": 103.91}, "sites": [["V", "8f", 0.1138, 0.0867, 0.0885], ["V", "8f", 0.2223, 0.0821, 0.4112], ["Cr", "8f", 0.0519, 0.4183, 0.9115], ["Ge", "4e", 0, 0.9084, 0.25], ["Ge", "8f", 0.1636, 0.4196, 0.2502], ["C", "4c", 0.25, 0.25, 0], ["C", "8f", 0.0846, 0.2469, 0.5001]], "relaxed_in": "r²SCAN", "starting_structure": "a calculated one from the Open Quantum Materials Database"}, "ground_state": {"method": "r²SCAN", "program": "dft", "energy_above_hull_meV_per_atom": 31}, "notes_on_the_results": {"notes": ["By their coarse meshes of k-points, the list's energies can be several meV off.", "Spins are opposed in all of the Cr–Cr pairs at 2.72 Å and in none at 3.90 Å. The spins form (1 0 −1) layers 1.8 to 2.3 Å apart, two up and two down.", "This is the lowest state found from 17 collinear starts. The list's distances and energies, per Cr, are from rougher runs with fewer k-points, on the structure relaxed from parallel spins. With the two compared states relaxed and with the full k-points, this state lies 12.1 meV per Cr below parallel spins. The list leaves out further states, from +23 up."]}}